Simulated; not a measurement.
{"formula": "FeTiRuO6", "space_group": "P-31c", "property": "relaxed structure and formation energy", "method": {"name": "r²SCAN+U (U = 2.5 eV on Fe and 1.4 eV on Ti)", "program": "dft", "known_error": "On oxides and halides with a U in our tests, it missed measured formation enthalpies by 0.03 eV per atom and volumes by 1% on average. Its competing phases and elements may have used any of our builds. Put on one zero, their energies agreed within 0.13 meV per atom in nine of ten, but about one magnetic run in fifty ended in another state."}, "notes": ["A learned potential took the relaxation's first steps, and DFT finished it. No distortion of lower symmetry was looked for, except any that an order of spins or orbitals brings, so the crystal may be unstable against one.", "The hull is built from a list of measured and predicted phases of these elements, in the same method. Most of those were relaxed by a learned potential and then loosely by DFT, which in a few left the potential's cell as it was.", "The energies of the metals with a U, and of O₂, F₂ and Cl₂, each have a shift that is fitted to measured formation enthalpies.", "Our list of phases has no other structure of this formula, so none was compared.", "The calculation leaves out spin–orbit coupling, which is strong on Ru, and can change or remove the moments, and with them the order and any gap.", "r²SCAN+U can choose the wrong magnetic order, or give one to a crystal that really has none."], "caution": "Some of these results are doubtful; see the notes after them.", "values": {"formation_energy_eV_per_atom": -1.981, "energy_above_hull_meV_per_atom": 46, "band_gap_eV": 0.78, "gap_is_direct": false, "least_direct_gap_eV": 1.43, "density_g_per_cm3": 5.34, "volume_Å3_per_atom": 10.39, "magnetic_order": "ferrimagnetic", "kind_of_order_is_decided_in_this_method": true, "net_moment_μB_per_formula_unit": 2.0, "dimensions_of_bonding": 3, "is_polar": false, "nearest_neighbours_Å": {"Ru–O": 1.95, "Ti–O": 1.95, "Fe–O": 2.03}, "neighbours": {"Fe": "6 O at 2.03 Å [FeO₆ octahedron]", "Ti": "6 O at 1.95 Å [TiO₆ octahedron, angles 85 to 93°]", "Ru": "6 O at 1.95 Å [RuO₆ octahedron, angles 86 to 93°]", "O": "1 Ru at 1.95 Å, 1 Ti at 1.95 Å and 1 Fe at 2.03 Å"}, "shortest_distances_of_other_pairs_Å": {"Ti–Ru": 2.86, "Fe–Ti": 3.61, "Fe–Ru": 3.61}, "lowest_mixture_of_other_formulas": [{"formula": "FeRuO4", "space_group": "P2_1/c", "share_of_atoms": 0.667, "formation_energy_eV_per_atom": -1.389, "structure_is_from": "Alexandria"}, {"formula": "TiO2", "space_group": "I4_1/amd", "share_of_atoms": 0.333, "formation_energy_eV_per_atom": -3.301, "structure_is_from": "the Materials Project"}], "energy_above_that_mixture_meV_per_atom": 46}, "structure": {"cell": {"a": 4.961, "c": 8.775}, "sites": [["Fe", "2b", 0, 0, 0], ["Ti", "2c", "1/3", "2/3", 0.25], ["Ru", "2d", "2/3", "1/3", 0.25], ["O", "12i", -0.0012, 0.3397, 0.1294]], "relaxed_in": "r²SCAN+U (U = 2.5 eV on Fe and 1.4 eV on Ti)", "before_relaxation": {"source": "a calculated one from the Alexandria database", "space_group": "P-31c", "cell": {"a": 4.999, "c": 8.921}, "sites": [["Fe", "2b", 0, 0, 0], ["Ti", "2c", "1/3", "2/3", 0.25], ["Ru", "2d", "2/3", "1/3", 0.25], ["O", "12i", 0.0006, 0.3398, 0.1293]]}}, "notes_on_the_results": {"notes": ["Through its 6 O, Fe shares corners with 6 Ti and 6 Ru. Through its 6 O, Ti shares edges with 3 Ru, and corners with 6 Fe. Through its 6 O, Ru shares edges with 3 Ti, and corners with 6 Fe.", "The formation energy is relative to Fe's fitted energy, Ti's fitted energy, hcp Ru and O₂'s fitted energy.", "The TiO₂ in the mixture lies 8 meV per atom below its usual form, which is in space group P4_2/mnm (COD 9001681).", "Occupations of the d shells' natural orbitals, out of 1 for each spin, with U = 2.5 eV on Fe and 1.4 eV on Ti: Fe, majority 0.99 × 3, 0.98 × 2 and minority 0.25 × 2, 0.11, 0.08 × 2; Ti, majority 0.30 × 2, 0.17 × 3 and minority 0.29 × 2, 0.16 × 3.", "The band gap runs from the top of the valence bands at a point near k = (0.44, −0.22, 0.47) in the minority spin to the bottom of the conduction bands at M in the other. The least direct gap within one spin lies at M. Here k is in the reciprocal axes of the conventional cell.", "The crystal has moments on Ru, which has no U, and in our tests on such compounds the gap in r²SCAN+U was typically a third of HSE06's."]}, "run_times": {"relaxation_and_ground_state": ["The learned potential PET-OMat, first guess at the structure, which DFT may not use (18 atoms): 10 s on 4 vCPUs (AMD EPYC).", "r²SCAN+U single point, 7 runs (18 atoms): from 11 s (144 k-points, light settings) to 25 s (144 k-points, spin-polarised, light settings) on 4 vCPUs (AMD EPYC), summing to 2.0 min.", "r²SCAN+U single point, 8 runs (spin-polarised): from 9 s (18 atoms, 144 k-points, light settings) to 28 s (36 atoms, 72 k-points, light settings) on 16 vCPUs (AMD EPYC), summing to 2.2 min.", "r²SCAN+U search for the lowest filling of the orbitals (18 atoms, 18 k-points, spin-polarised, light settings): 92 s on 4 vCPUs (AMD EPYC).", "r²SCAN+U relaxation, 2 runs (18 atoms, 144 k-points, spin-polarised): 15 s (5 steps) and 19 s (6 steps) on 16 vCPUs (AMD EPYC).", "r²SCAN+U single point with band energies, 2 runs (18 atoms, 320 k-points, spin-polarised): 11 s (bands at 24 k-points) and 17 s (bands at 74 k-points) on 16 vCPUs (AMD EPYC).", "Together these used 67 vCPU-minutes."]}}